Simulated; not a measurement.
{"formula": "Ag2CdSiTeS3", "space_group": "Cm", "property": "electric field gradients and quadrupole couplings", "method": {"name": "r²SCAN", "program": "dft", "known_error": "In our tests on 74 crystals, 83 quadrupole couplings of various elements lay typically 10% from the measured ones, and within 25% four times in five, though small ones can be far off."}, "notes": ["The gradients are for atoms at rest. Vzz is the tensor's principal value of largest size. A coupling is the size of eQVzz/h, for the isotope's tabulated quadrupole moment Q (Stone, IAEA, INDC(NDS)-0833, 2021). A site's number counts its element's sites in the structure's order.", "Spin–orbit coupling is left out, which can move the gradients at and beside Te. In our tests it moved some heavy elements' by next to nothing, and Bi's in Bi₂Se₃ by over half.", "The remaining notes are on the crystal's structure and ground state.", "r²SCAN puts Cu's and Ag's filled d levels too high, so such a compound's gap is typically 0.6 to 1.1 eV too narrow, and can close."], "caution": "Some of these results are doubtful; see the notes after them.", "values": {"sites": {"Ag": {"Vzz_1e21_V_per_m2": 4.91, "asymmetry": 0.89}, "Cd": {"Vzz_1e21_V_per_m2": 8.27, "asymmetry": 0.37}, "Si": {"Vzz_1e21_V_per_m2": 0.66, "asymmetry": 0.14}, "Te": {"Vzz_1e21_V_per_m2": 38.6, "asymmetry": 0.76}, "S1": {"Vzz_1e21_V_per_m2": -10.7, "asymmetry": 0.99, "isotope": "33S", "quadrupole_coupling_size_MHz": 17.9, "highest_NQR_line_MHz": 10.3}, "S2": {"Vzz_1e21_V_per_m2": 9.94, "asymmetry": 0.27, "Vzz_axis": "towards a neighbouring Si", "isotope": "33S", "quadrupole_coupling_size_MHz": 16.7, "highest_NQR_line_MHz": 8.44}}}, "structure": {"cell": {"a": 8.236, "b": 7.94, "c": 7.135, "beta": 123.92}, "sites": [["Ag", "4b", 0, 0.2085, 0], ["Cd", "2a", 0.4714, 0, 0.4702], ["Si", "2a", 0.9532, 0, 0.4617], ["Te", "2a", 0.3198, 0, 0.7367], ["S", "2a", 0.8454, 0, 0.6725], ["S", "4b", 0.3625, 0.2832, 0.2453]], "relaxed_in": "r²SCAN", "starting_structure": "a calculated one from the Open Quantum Materials Database"}, "ground_state": {"method": "r²SCAN", "program": "dft", "energy_above_hull_meV_per_atom": 72, "magnetic_order": "none"}, "notes_on_the_results": {"notes": ["By Löwdin's projections, S1's p orbital along the axis of Vzz holds 1.80 electrons, and the two across it 1.55 each on average; S2's p orbital along the axis of Vzz holds 1.40 electrons, and the two across it 1.74 each on average. These counts move charge from anions to cations, so they compare only between sites with like neighbours, and to about 0.03 electron. In our tests such counts followed large changes of a gradient, but not always those of about 10%.", "Where the asymmetry is near 1, Vzz's sign and axis say little."]}, "run_times": {"this_property": ["r²SCAN single point with electric field gradients (8 atoms, 200 k-points): 19 s on 4 vCPUs (AMD EPYC).", "r²SCAN single point (8 atoms, 200 k-points): 27 s on 4 vCPUs (AMD EPYC).", "Together these used 3.1 vCPU-minutes."]}}